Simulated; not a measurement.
{"material": "amorphous Si₆₇H₃₃ at 1.901 g/cm³", "family": "covalent amorphous films", "design": {"base": "Si", "second": "H", "second_percent": 33, "third": null, "third_percent": 0, "fourth": null, "fourth_percent": 0, "packing": 88}, "nominal_atomic_percent": {"H": 33.0, "Si": 67.0}, "method": "One cell of this glass, which learned potentials quenched from the melt and DFT then relaxed. One cell's values scatter about the glass's. Springs hindered gas molecules from forming while it was hot, and where there is Si they also hinder any O from bonding to C or H. The density is an input. So fast a quench leaves far more dangling bonds than a real film has, and the composition may really crystallise or unmix. VASP then calculated the cells in r²SCAN+rVV10 at one k-point, without spin. A cell counts as relaxed if no force is over 0.15 eV/Å. A learned potential proposes how the ions follow a strain or a field, and directions in which it slides are pinned. That can leave one cell's modulus a fifth too high. The moduli are Voigt's averages, an upper bound. Neighbours are counted within 0.4 Å of the sum of their covalent radii but not across four-membered rings, and their means are over the atoms other than hydrogen. The mean bond length averages each kind of bond's median, and leaves out bonds to hydrogen. The formation energy is from the elements' crystals and molecules, whose runs had their own cutoff and k-meshes, with no correction. The electrons' responses are plain r²SCAN's. The spectrum is of independent electrons on a finer mesh, with the empty bands raised by HSE06's shift. The index is at 633 nm, from ε∞ in a finite field, with that spectrum's dispersion. A defect's absorption can pull a cell's index below √ε∞.", "check_against_measurements": {"summary": "Against measurements on deposited films, at their measured densities, this method's mean error, and its root-mean-square error in a change, were: Young's modulus 15% high and 31% (9 cases, and 4 with no value); index 31% high and 76% (10 cases, and 7 with no value); dielectric constant κ 4% low and 23% (13 cases, and 1 with no value). Over amorphous materials of all sorts, they were 1% high and 2% for 50 bond lengths, and 1% high and 13% for 53 coordination numbers. The index did no better than predicting no change. No formation energy or thermal conductivity was compared.", "properties": {"Young's modulus": {"bar": "missed, with an error in a change of 31%, against a bar of 22% and 143% for predicting no change", "least_change_taken_as_resolved": "37%"}, "dielectric constant κ": {"bar": "missed, with an error in a change of 23%, against a bar of 15% and 40% for predicting no change", "least_change_taken_as_resolved": "27%"}, "mean bond length": {"bar": "missed, with an error in a change of 2.7% among films, against a bar of 2% and 22% for predicting no change", "least_change_taken_as_resolved": "4%"}, "mean coordination number": {"bar": "missed, with an error in a change of 13% (15% among films), against a bar of 10% and 69% for predicting no change", "least_change_taken_as_resolved": "17%"}}, "failed": {"refractive index": "an error in a change of 76%, against a bar of 3.5% and 18% for predicting no change"}}, "atoms_in_the_cell": {"H": 42, "Si": 86}, "density_g_per_cm3": 1.901, "youngs_modulus_gpa": 61.302, "mean_coordination": 3.965, "mean_bond_length_angstrom": 2.351, "formation_energy_ev_per_atom": 0.22, "pressure_gpa": 0.462, "bulk_modulus_gpa": 38.665, "shear_modulus_gpa": 24.803, "failures": [], "structure_from_the_learned_potential": {"cubic_cell_side_angstrom": 12.9, "positions_angstrom": {"H": [[0.942, 8.804, 6.809], [7.134, 0.675, 3.972], [6.164, 7.006, 5.842], [6.697, 10.366, 0.983], [10.978, 6.916, 5.95], [10.17, 1.784, 4.93], [11.295, 7.149, 10.484], [0.457, 7.447, 9.425], [7.731, 9.73, 11.832], [4.113, 4.007, 6.271], [1.652, 8.293, 11.263], [4.428, 4.878, 4.182], [5.742, 10.201, 11.25], [8.371, 8.518, 10.025], [11.092, 6.209, 4.104], [7.503, 11.547, 9.928], [2.628, 2.101, 8.515], [5.608, 12.642, 10.121], [3.369, 0.484, 6.945], [2.604, 11.212, 12.282], [5.318, 12.795, 6.937], [8.141, 4.546, 3.194], [8.344, 3.535, 0.09], [10.456, 9.754, 1.763], [5.768, 2.332, 2.722], [9.344, 5.341, 7.936], [8.097, 0.346, 1.041], [10.937, 3.422, 3.758], [8.626, 10.847, 2.488], [1.248, 8.672, 0.641], [4.094, 0.128, 11.872], [8.618, 8.926, 1.012], [9.003, 6.594, 4.077], [1.443, 4.528, 4.909], [5.616, 11.985, 2.436], [8.354, 2.665, 5.065], [5.949, 12.871, 0.142], [1.009, 3.042, 9.356], [9.785, 9.657, 11.215], [1.032, 3.3, 6.908], [11.181, 4.988, 6.14], [12.285, 8.605, 11.336]], "Si": [[0.846, 11.717, 7.707], [6.171, 9.169, 3.807], [12.818, 11.302, 0.641], [0.995, 5.869, 0.333], [10.0, 7.754, 6.679], [8.068, 10.469, 4.029], [5.607, 8.39, 5.907], [11.835, 6.802, 1.004], [10.804, 3.632, 12.683], [4.823, 10.914, 3.105], [3.31, 8.319, 6.353], [7.459, 1.963, 7.985], [0.167, 8.69, 3.456], [12.44, 1.022, 10.676], [9.821, 11.001, 1.236], [11.819, 10.129, 4.751], [6.444, 6.352, 11.038], [2.91, 12.007, 6.625], [2.349, 0.942, 1.154], [0.212, 3.989, 12.159], [8.325, 7.033, 9.898], [0.86, 10.721, 9.832], [5.509, 3.376, 1.681], [7.123, 5.189, 6.129], [3.301, 9.675, 1.899], [11.201, 4.397, 9.245], [6.136, 7.322, 0.306], [4.492, 9.393, 11.116], [10.645, 2.556, 10.596], [2.24, 11.503, 0.805], [7.37, 9.25, 0.274], [10.393, 0.158, 7.765], [3.831, 10.207, 7.753], [7.78, 12.613, 4.916], [0.552, 4.351, 9.884], [2.563, 5.555, 10.026], [5.658, 3.16, 8.825], [8.369, 6.441, 7.646], [10.844, 3.797, 6.959], [12.306, 6.477, 3.294], [0.857, 4.665, 3.543], [12.773, 2.384, 6.697], [3.424, 3.008, 0.667], [6.795, 12.821, 7.028], [5.925, 4.09, 10.966], [9.862, 5.781, 0.105], [12.236, 2.921, 3.207], [3.709, 2.07, 9.532], [2.915, 11.569, 4.334], [0.23, 1.298, 4.609], [5.035, 4.74, 7.189], [11.646, 1.921, 1.177], [10.004, 11.03, 11.737], [3.994, 8.216, 0.134], [5.999, 9.306, 8.009], [7.499, 11.012, 8.338], [9.098, 1.234, 9.44], [4.579, 5.325, 2.764], [12.682, 8.675, 9.912], [3.736, 6.518, 8.124], [12.601, 0.716, 8.303], [6.192, 7.023, 2.648], [3.144, 10.808, 9.924], [12.212, 11.718, 11.325], [12.776, 9.007, 1.152], [8.525, 3.307, 6.393], [2.181, 0.717, 3.486], [7.232, 0.652, 12.76], [11.086, 9.062, 8.267], [11.72, 12.374, 4.213], [2.344, 9.214, 4.108], [8.381, 12.539, 10.955], [2.437, 4.84, 1.855], [6.969, 3.002, 12.768], [9.711, 10.827, 7.709], [12.744, 9.84, 6.828], [4.162, 12.864, 10.397], [5.154, 7.739, 9.575], [9.975, 0.406, 5.428], [2.334, 7.081, 11.802], [7.757, 5.8, 3.899], [10.288, 6.073, 10.68], [3.612, 3.709, 11.232], [11.324, 12.604, 1.93], [9.667, 9.753, 5.542], [0.612, 1.765, 12.671]]}}, "structure_relaxed_by_dft": {"cubic_cell_side_angstrom": 12.9, "positions_angstrom": {"H": [[0.934, 8.793, 6.758], [7.06, 0.556, 4.076], [6.13, 7.016, 5.875], [6.869, 10.432, 0.984], [11.069, 6.845, 6.044], [10.095, 1.708, 4.966], [11.378, 7.143, 10.561], [0.579, 7.497, 9.407], [7.911, 9.661, 11.877], [4.102, 3.979, 6.294], [1.666, 8.369, 11.273], [4.43, 4.754, 4.157], [5.805, 10.207, 11.277], [8.333, 8.592, 9.967], [11.057, 6.218, 4.13], [7.495, 11.456, 10.035], [2.644, 2.117, 8.491], [5.658, 12.697, 10.122], [3.378, 0.529, 6.969], [2.48, 11.214, 12.272], [5.302, 12.786, 7.204], [8.309, 4.673, 3.204], [8.356, 3.378, 0.061], [10.107, 9.756, 2.029], [5.77, 2.281, 2.686], [9.048, 5.085, 8.211], [8.121, 0.311, 1.006], [10.865, 3.332, 3.712], [8.667, 10.704, 2.919], [0.844, 9.103, 0.211], [4.1, 0.194, 11.868], [8.665, 8.809, 1.091], [8.935, 6.804, 4.149], [1.348, 4.479, 4.844], [5.644, 11.958, 2.438], [8.34, 2.647, 5.034], [5.968, 12.698, 0.085], [1.041, 3.088, 9.332], [9.938, 9.613, 10.856], [1.026, 3.285, 6.791], [11.237, 4.94, 5.972], [12.327, 8.617, 11.338]], "Si": [[0.865, 11.714, 7.677], [6.072, 9.123, 3.822], [12.879, 11.723, 0.716], [0.974, 5.927, 0.341], [10.07, 7.615, 6.818], [7.99, 10.358, 4.2], [5.562, 8.395, 5.942], [11.749, 6.76, 0.981], [10.757, 3.683, 12.608], [4.804, 10.933, 3.128], [3.262, 8.372, 6.4], [7.507, 2.013, 7.991], [0.11, 8.678, 3.412], [12.471, 1.114, 10.593], [10.636, 10.61, 0.934], [11.711, 10.065, 4.747], [6.463, 6.39, 11.083], [2.938, 12.052, 6.613], [2.274, 0.956, 1.226], [0.185, 4.041, 12.148], [8.333, 7.1, 9.91], [0.904, 10.78, 9.845], [5.485, 3.314, 1.641], [7.117, 5.205, 6.106], [3.277, 9.685, 1.922], [11.208, 4.46, 9.142], [6.116, 7.379, 0.326], [4.521, 9.441, 11.134], [10.657, 2.617, 10.522], [2.278, 11.52, 0.826], [7.47, 9.238, 0.325], [10.446, 0.119, 7.77], [3.83, 10.269, 7.773], [7.7, 12.521, 5.05], [0.537, 4.389, 9.86], [2.556, 5.594, 10.045], [5.691, 3.207, 8.818], [8.354, 6.323, 7.729], [10.877, 3.801, 6.859], [12.24, 6.451, 3.263], [0.777, 4.606, 3.47], [12.77, 2.357, 6.586], [3.382, 2.971, 0.627], [6.781, 12.847, 7.168], [5.94, 4.122, 10.961], [9.767, 5.797, 0.04], [12.168, 2.83, 3.156], [3.728, 2.118, 9.508], [2.898, 11.665, 4.319], [0.22, 1.196, 4.529], [5.03, 4.759, 7.171], [11.564, 1.943, 1.061], [10.142, 10.907, 11.555], [3.971, 8.273, 0.142], [5.985, 9.348, 8.034], [7.578, 11.011, 8.378], [9.14, 1.213, 9.422], [4.567, 5.25, 2.75], [12.783, 8.708, 9.927], [3.735, 6.541, 8.141], [12.657, 0.744, 8.241], [6.143, 6.984, 2.653], [3.18, 10.864, 9.943], [12.28, 11.832, 11.315], [12.558, 9.02, 1.11], [8.542, 3.33, 6.34], [2.373, 0.962, 3.605], [7.215, 0.561, 12.74], [11.172, 9.012, 8.314], [11.629, 12.323, 4.192], [2.258, 9.32, 4.117], [8.447, 12.476, 10.94], [2.41, 4.808, 1.819], [6.949, 2.933, 12.728], [9.798, 10.777, 7.787], [12.745, 9.837, 6.79], [4.203, 0.021, 10.39], [5.173, 7.766, 9.597], [9.915, 0.328, 5.467], [2.321, 7.139, 11.816], [7.785, 5.877, 3.913], [10.316, 6.117, 10.631], [3.623, 3.739, 11.222], [11.134, 12.676, 1.923], [9.607, 9.614, 5.677], [0.594, 1.792, 12.645]]}}, "run_times": ["melt and quenches on learned NEPs in LAMMPS, and an anneal on PET-MAD-S 1.6, 6 runs (128 to 132 atoms): 7,434 to 8,488 s each on 4 vCPUs (AMD EPYC).", "r²SCAN+rVV10 relaxation in VASP, 6 runs (128 to 132 atoms): 387 to 1,343 s each on 16 vCPUs (AMD EPYC, Intel Xeon).", "r²SCAN response to a field in VASP, 3 runs (128 to 132 atoms): 554 to 1,686 s each on 16 vCPUs (AMD EPYC, Intel Xeon).", "r²SCAN+rVV10 force constants in VASP, 3 runs (128 to 132 atoms): 278 to 1,296 s each on 16 vCPUs (AMD EPYC, Intel Xeon).", "r²SCAN+rVV10 elastic constants in VASP, 6 runs (128 to 132 atoms): 697 to 3,019 s each on 16 vCPUs (AMD EPYC).", "HSE06 levels in VASP, 4 runs (128 to 132 atoms): 87 to 153 s each on 16 vCPUs (AMD EPYC).", "r²SCAN optical spectrum in VASP, 4 runs (128 to 132 atoms): 312 to 379 s each on 16 vCPUs (AMD EPYC).", "r²SCAN response to a field in VASP (again, by damped steps, as the Born charges had missed their sum rule) (132 atoms): 3,587 s on 16 vCPUs (AMD EPYC).", "r²SCAN response to a field in VASP, with no result: 95 s on 16 vCPUs (AMD EPYC)."]}